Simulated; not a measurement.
{"formula": "Sb2CNS3F11", "space_group": "P-1", "property": "Bader charges", "method": {"name": "r²SCAN+rVV10, with Bader's analysis of the density", "program": "our DFT code", "known_error": "In our tests on over 100 crystals, our DFT code's and VASP's mean charges of an element differed by 0.01 e in the median, and by about 0.3 e at most, in perchlorates, where our DFT code's match a calculation with all the electrons."}, "notes": ["Sites are numbered by element in the order of the structure's list, and are given only where an element's atoms differ by 0.05 e or more.", "A Bader charge is not an oxidation state: in a salt it's usually smaller, and in an alloy it also counts how the atoms share the space.", "Our own script averages the atoms' charges, and gives any maximum of the density on a bond between two like atoms of a non-metal or metalloid to those atoms.", "The values leave out spin–orbit coupling.", "The remaining notes are on the crystal's structure and ground state.", "r²SCAN+rVV10 can choose the wrong magnetic order, or give one to a crystal that really has none."], "caution": "The crystal's structure or ground state is in some doubt; see the notes after the results.", "values": {"mean_charges_e": {"Sb": 3.39, "C": 0.65, "N": -1.37, "S": 0.57, "F": -0.7}, "charges_of_unlike_sites_e": {"S1": 0.23, "S2": 1.08, "S3": 0.38, "F1": -0.71, "F2": -0.69, "F3": -0.71, "F4": -0.69, "F5": -0.69, "F6": -0.74, "F7": -0.69, "F8": -0.72, "F9": -0.7, "F10": -0.71, "F11": -0.7}, "mean_basin_volumes_Å3": {"Sb": 8.3, "C": 7.6, "N": 15.3, "S": 21.4, "F": 15.9}}, "structure": {"cell": {"a": 8.389, "b": 8.488, "c": 9.981, "alpha": 99.13, "beta": 102.88, "gamma": 118.53}, "sites": [["Sb", "2i", 0.0498, 0.1892, 0.2344], ["Sb", "2i", 0.2495, 0.8591, 0.2645], ["C", "2i", 0.4619, 0.4894, 0.9242], ["N", "2i", 0.4273, 0.3486, 0.8248], ["S", "2i", 0.3373, 0.5652, 0.6664], ["S", "2i", 0.3502, 0.3237, 0.6577], ["S", "2i", 0.4195, 0.6633, 0.8847], ["F", "2i", 0.0137, 0.2774, 0.7576], ["F", "2i", 0.0331, 0.945, 0.6378], ["F", "2i", 0.0737, 0.6806, 0.7384], ["F", "2i", 0.1582, 0.0123, 0.9216], ["F", "2i", 0.1686, 0.3156, 0.1144], ["F", "2i", 0.1946, 0.0555, 0.2074], ["F", "2i", 0.1868, 0.7458, 0.0681], ["F", "2i", 0.2779, 0.3681, 0.3944], ["F", "2i", 0.3111, 1.0001, 0.4533], ["F", "2i", 0.2985, 0.6845, 0.3257], ["F", "2i", 0.5021, 0.0247, 0.2699]], "relaxed_in": "r²SCAN+rVV10", "starting_structure": "a measured one from the Crystallography Open Database"}, "ground_state": {"method": "r²SCAN+rVV10", "program": "our DFT code", "energy_above_hull_meV_per_atom": 83, "magnetic_order": "ferromagnetic", "kind_of_order_is_decided_in_this_method": false}, "notes_on_the_results": {"notes": ["The basins leave out 4% of the cell, where the density is under 0.001 electrons per bohr³.", "The remaining notes are on the crystal's structure and ground state.", "Its volume ends 6% smaller than in the measured structure from which it began. The calculation leaves out thermal and zero-point expansion.", "The magnetic order is undecided, since the lowest states are too close to rank with confidence.", "The gap depends on the order: in r²SCAN+rVV10 and on the same k-points, another state, with opposed spins and no net moment, has a gap that is 0.05 eV wider.", "Where a spin is spread over several atoms, as here, the gap in r²SCAN+rVV10 was typically about half of HSE06's in our tests."]}, "run_times": {"this_property": ["Our DFT code, r²SCAN+rVV10 single point with Bader charges (36 atoms, 80 k-points, spin-polarised): 2.8 min on 16 vCPUs (Intel Xeon)."]}}